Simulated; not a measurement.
{"material": "monolayer ZrS₂ on Td-WTe₂", "family": "contacts to monolayer semiconductors", "design": {"channel": "ZrS2", "contact": "Td-WTe2", "face": null}, "system": "monolayer ZrS₂ on Td-WTe₂", "channel": "ZrS₂", "contact": "Td-WTe₂", "contact_structure": "Td, of 1T′ sheets", "contact_face": "(001)", "method": "One unstrained sheet on a slab of the contact, relaxed in r²SCAN+rVV10 by our DFT code, with 0.1 eV of Gaussian smearing, from a structure that the learned potential PET-MAD had chosen and relaxed. The free sheet's HSE06 band edges, with spin–orbit shifts from r²SCAN in VASP, are placed by the electrostatic potential at the sheet's innermost atoms. The values are the cells' weighted mean.", "check_against_measurements": {"summary": "Against published spectra of 18 monolayers on clean conductors (such as those of Bruix et al.), hole barriers were 0.20 eV off (root mean square, and 0.64 at worst), and the change from one channel to another 0.13 eV off, while three monolayer transistors' electron barriers (Xing et al. and Liu et al.) were 0.16 to 0.63 eV under the calculated ones. The change from one contact to another is much less sure: in those spectra it was 0.23 eV off, no better than predicting no change (0.20), and in devices, mostly of thicker flakes that were calculated as one sheet, it was 0.34 eV off against 0.42, a gain that rests on one laboratory's series, with only 5 of 14 large calculated changes measured at half their size or more. One more measured contact gave no result, as its relaxation didn't settle. A later comparison, with one spectrum each of MoSSe, WSSe, PtTe₂, phosphorene, arsenene and PbI₂ (such as that of Sakano et al.), was worse: their hole barriers were 0.38 eV off (0.73 for phosphorene), and a change of channel 0.41 eV, against 0.73 for predicting none. Beyond those, only the dichalcogenides of Mo and W, PtSe₂, InSe and GaSe were compared. The other properties, the metallic compounds and most of the other contacts weren't.", "properties": {"electron barrier": {"bar": "missed, with an error of 0.23 eV in a change of contact in spectra, against 0.20 for predicting no change, though it met the bar in devices and, over all the spectra, for a change of channel", "least_change_taken_as_resolved": "0.45 eV"}, "hole barrier": {"bar": "missed, with an error of 0.23 eV in a change of contact in spectra, against 0.20 for predicting no change, though it met the bar in devices and, over all the spectra, for a change of channel", "least_change_taken_as_resolved": "0.45 eV"}}, "failed": {"a barrier's change between two contacts, against spectra": "an error in a change of 0.23 eV, against a bar of 0.40 and 0.20 for predicting no change, though it beat that against devices"}}, "limits": "This is an ideal, clean and static contact to an undoped sheet, unlike a metal that is evaporated straight onto one. The free sheet's edges are moved rigidly, which leaves out the contact's screening of the gap and the mixing of their states. Barriers read from transistors can be far lower. Only Fe, Co and Ni have spin, and no charge density wave is looked for. The sheet can shift one thin slab's work function by up to about 0.3 eV.", "definitions": "The electron barrier is the sheet's conduction edge less the Fermi level, and the hole barrier the Fermi level less its valence edge. The spacing is between the two facing planes of atoms. The work of separation parts the two without letting either relax.", "free_sheet": {"lattice_A": [3.678, 3.678], "ionisation_energy_eV": 7.059, "electron_affinity_eV": 5.073}, "values": {"electron_barrier_eV": 0.263, "hole_barrier_eV": 1.724, "work_function_of_slab_underside_eV": 4.701, "vacuum_level_change_on_adding_sheet_eV": 0.616, "rigid_work_of_separation_J_per_m2": 0.252, "spacing_between_outer_planes_A": 3.331}, "cells": [{"contact_thickness": "2 layers", "contact_strains": [0.0354, -0.0211], "area_A2": 222.61, "weight": 1, "values": {"electron_barrier_eV": 0.263, "hole_barrier_eV": 1.724, "work_function_of_slab_underside_eV": 4.701, "vacuum_level_change_on_adding_sheet_eV": 0.616, "rigid_work_of_separation_J_per_m2": 0.252, "spacing_between_outer_planes_A": 3.331}, "largest_force_eV_per_A": 0.035, "structure_from_learned_potential": {"cell_A": [[-1.839, 9.556, 0.0], [-22.069, -6.371, 0.0], [0.0, 0.0, 31.766]], "symbols": ["Zr", "S", "S", "Zr", "S", "S", "Zr", "S", "S", "Zr", "S", "S", "Zr", "S", "S", "Zr", "S", "S", "Zr", "S", "S", "Zr", "S", "S", "Zr", "S", "S", "Zr", "S", "S", "Zr", "S", "S", "Zr", "S", "S", "Zr", "S", "S", "Zr", "S", "S", "Zr", "S", "S", "Zr", "S", "S", "Zr", "S", "S", "Zr", "S", "S", "Zr", "S", "S", "Te", "Te", "Te", "Te", "Te", "Te", "Te", "Te", "Te", "Te", "Te", "Te", "Te", "Te", "Te", "Te", "Te", "Te", "Te", "Te", "W", "W", "W", "W", "W", "W", "W", "W", "W", "W", "W", "W", "W", "W", "W", "W", "W", "W", "W", "W", "Te", "Te", "Te", "Te", "Te", "Te", "Te", "Te", "Te", "Te", "Te", "Te", "Te", "Te", "Te", "Te", "Te", "Te", "Te", "Te", "Te", "Te", "Te", "Te", "Te", "Te", "Te", "Te", "Te", "Te", "Te", "Te", "Te", "Te", "Te", "Te", "Te", "Te", "Te", "Te", "W", "W", "W", "W", "W", "W", "W", "W", "W", "W", "W", "W", "W", "W", "W", "W", "W", "W", "W", "W", "Te", "Te", "Te", "Te", "Te", "Te", "Te", "Te", "Te", "Te", "Te", "Te", "Te", "Te", "Te", "Te", "Te", "Te", "Te", "Te"], "positions_A": [[-21.812, 4.63, 23.128], [-21.81, 6.746, 24.566], [-19.957, 5.694, 21.677], [-23.656, 7.814, 23.145], [-23.637, 9.943, 24.57], [-21.809, 8.864, 21.694], [-18.125, 4.615, 23.141], [-18.149, 6.73, 24.593], [-16.23, 5.676, 21.761], [-19.964, 7.801, 23.153], [-19.987, 9.928, 24.579], [-18.098, 8.858, 21.722], [-21.805, 10.995, 23.132], [-21.814, 13.12, 24.557], [-19.947, 12.05, 21.69], [-14.44, 4.612, 23.262], [-14.48, 6.74, 24.687], [-12.585, 5.685, 21.834], [-16.282, 7.803, 23.211], [-16.326, 9.916, 24.653], [-14.409, 8.878, 21.802], [-18.128, 10.985, 23.178], [-18.166, 13.103, 24.618], [-16.244, 12.046, 21.796], [-12.61, 7.799, 23.302], [-12.631, 9.925, 24.742], [-10.752, 8.877, 21.906], [-14.443, 10.98, 23.287], [-14.474, 13.107, 24.721], [-12.582, 12.058, 21.872], [-8.93, 7.808, 23.35], [-8.917, 9.945, 24.766], [-7.126, 8.876, 21.846], [-10.77, 10.997, 23.349], [-10.765, 13.131, 24.76], [-8.947, 12.058, 21.857], [-12.614, 14.175, 23.325], [-12.625, 16.301, 24.756], [-10.784, 15.245, 21.881], [-5.266, 7.82, 23.264], [-5.225, 9.948, 24.691], [-3.461, 8.88, 21.756], [-7.104, 10.999, 23.306], [-7.072, 13.142, 24.718], [-5.304, 12.065, 21.825], [-8.936, 14.18, 23.31], [-8.905, 16.313, 24.74], [-7.127, 15.257, 21.824], [-1.584, 7.812, 23.16], [-1.551, 9.94, 24.594], [0.25, 8.874, 21.686], [-3.422, 10.999, 23.218], [-3.386, 13.137, 24.629], [-1.616, 12.049, 21.701], [-5.261, 14.194, 23.248], [-5.22, 16.331, 24.651], [-3.452, 15.237, 21.722], [0.139, 0.028, 18.516], [-2.572, 2.216, 18.509], [-5.404, 4.393, 18.443], [-9.126, -0.67, 18.427], [-8.082, 6.742, 18.569], [-11.854, 1.619, 18.529], [-15.552, -3.529, 18.422], [-14.561, 3.856, 18.524], [-18.222, -1.228, 18.533], [-21.06, 0.924, 18.424], [-2.205, 5.895, 17.826], [-4.901, 8.137, 17.963], [-5.845, 0.784, 17.863], [-11.308, 5.271, 17.959], [-8.64, 3.072, 17.958], [-12.333, -2.053, 17.852], [-17.8, 2.393, 17.819], [-15.034, 0.196, 17.958], [-18.746, -4.887, 17.913], [-21.418, -2.692, 17.931], [-22.888, 1.654, 16.51], [-1.627, 0.621, 16.53], [-4.303, 2.789, 16.527], [-7.966, -2.293, 16.556], [-7.246, 5.148, 16.551], [-10.946, 0.074, 16.52], [-16.268, 4.414, 16.52], [-13.603, 2.246, 16.546], [-17.366, -2.801, 16.51], [-19.933, -0.693, 16.525], [-21.053, -4.995, 16.309], [-1.635, 3.528, 16.329], [-4.602, 5.879, 16.324], [-8.265, 0.801, 16.348], [-5.321, -1.558, 16.335], [-10.939, 2.969, 16.335], [-14.717, -2.06, 16.313], [-13.592, 5.145, 16.345], [-17.279, 0.044, 16.312], [-20.216, 2.39, 16.322], [-3.114, 7.869, 14.94], [-3.946, 0.515, 14.954], [-6.731, 2.8, 15.053], [-10.365, -2.294, 15.051], [-9.506, 5.007, 14.946], [-13.232, -0.065, 14.945], [-18.686, 4.4, 15.025], [-15.901, 2.132, 14.95], [-19.63, -2.953, 14.913], [-22.329, -0.714, 15.032], [-21.93, 2.962, 14.326], [-0.746, 1.973, 14.323], [-3.471, 4.261, 14.426], [-7.16, -0.815, 14.443], [-6.315, 6.413, 14.315], [-9.972, 1.38, 14.346], [-13.573, -3.678, 14.425], [-12.691, 3.584, 14.346], [-16.418, -1.527, 14.289], [-19.113, 0.78, 14.413], [-1.594, 6.869, 11.15], [-2.514, -0.457, 11.15], [-5.272, 1.773, 11.15], [-10.789, 6.232, 11.15], [-8.031, 4.003, 11.15], [-11.709, -1.094, 11.15], [-17.226, 3.366, 11.15], [-14.468, 1.136, 11.15], [-18.146, -3.961, 11.15], [-20.904, -1.731, 11.15], [-21.385, -5.423, 10.534], [-2.075, 3.178, 10.534], [-4.833, 5.407, 10.534], [-8.511, 0.311, 10.534], [-7.592, 7.637, 10.534], [-11.27, 2.54, 10.534], [-14.948, -2.556, 10.534], [-14.028, 4.77, 10.534], [-17.707, -0.326, 10.534], [-20.465, 1.903, 10.534], [-2.612, 8.485, 9.178], [-3.531, 1.159, 9.178], [-6.29, 3.389, 9.178], [-9.968, -1.708, 9.178], [-9.048, 5.618, 9.178], [-12.727, 0.522, 9.178], [-16.405, -4.575, 9.178], [-15.485, 2.752, 9.178], [-19.163, -2.345, 9.178], [-21.922, -0.115, 9.178], [-2.539, 5.56, 8.968], [-5.298, 7.79, 8.968], [-6.217, 0.463, 8.968], [-11.734, 4.923, 8.968], [-8.976, 2.693, 8.968], [-12.654, -2.404, 8.968], [-18.171, 2.056, 8.968], [-15.413, -0.174, 8.968], [-19.091, -5.27, 8.968], [-21.849, -3.041, 8.968], [-22.386, 2.268, 7.6], [-1.237, 1.312, 7.6], [-3.996, 3.542, 7.6], [-7.674, -1.555, 7.6], [-6.754, 5.772, 7.6], [-10.432, 0.675, 7.6], [-15.95, 5.134, 7.6], [-13.191, 2.905, 7.6], [-16.869, -2.192, 7.6], [-19.628, 0.038, 7.6], [-3.56, 7.172, 7.0], [-4.479, -0.154, 7.0], [-7.238, 2.075, 7.0], [-10.916, -3.021, 7.0], [-9.996, 4.305, 7.0], [-13.675, -0.792, 7.0], [-19.192, 3.668, 7.0], [-16.433, 1.438, 7.0], [-20.111, -3.658, 7.0], [-22.87, -1.429, 7.0]]}, "structure_after_dft": {"cell_A": [[-1.839, 9.556, 0.0], [-22.069, -6.371, 0.0], [0.0, 0.0, 31.766]], "symbols": ["Zr", "S", "S", "Zr", "S", "S", "Zr", "S", "S", "Zr", "S", "S", "Zr", "S", "S", "Zr", "S", "S", "Zr", "S", "S", "Zr", "S", "S", "Zr", "S", "S", "Zr", "S", "S", "Zr", "S", "S", "Zr", "S", "S", "Zr", "S", "S", "Zr", "S", "S", "Zr", "S", "S", "Zr", "S", "S", "Zr", "S", "S", "Zr", "S", "S", "Zr", "S", "S", "Te", "Te", "Te", "Te", "Te", "Te", "Te", "Te", "Te", "Te", "Te", "Te", "Te", "Te", "Te", "Te", "Te", "Te", "Te", "Te", "W", "W", "W", "W", "W", "W", "W", "W", "W", "W", "W", "W", "W", "W", "W", "W", "W", "W", "W", "W", "Te", "Te", "Te", "Te", "Te", "Te", "Te", "Te", "Te", "Te", "Te", "Te", "Te", "Te", "Te", "Te", "Te", "Te", "Te", "Te", "Te", "Te", "Te", "Te", "Te", "Te", "Te", "Te", "Te", "Te", "Te", "Te", "Te", "Te", "Te", "Te", "Te", "Te", "Te", "Te", "W", "W", "W", "W", "W", "W", "W", "W", "W", "W", "W", "W", "W", "W", "W", "W", "W", "W", "W", "W", "Te", "Te", "Te", "Te", "Te", "Te", "Te", "Te", "Te", "Te", "Te", "Te", "Te", "Te", "Te", "Te", "Te", "Te", "Te", "Te"], "positions_A": [[-21.814, 4.636, 23.041], [-21.811, 6.746, 24.493], [-19.95, 5.69, 21.606], [-23.655, 7.82, 23.063], [-23.638, 9.939, 24.508], [-21.814, 8.871, 21.62], [-18.128, 4.618, 23.085], [-18.157, 6.736, 24.532], [-16.232, 5.676, 21.708], [-19.965, 7.805, 23.072], [-19.989, 9.923, 24.513], [-18.094, 8.866, 21.651], [-21.806, 11.001, 23.065], [-21.826, 13.122, 24.498], [-19.949, 12.056, 21.629], [-14.442, 4.616, 23.208], [-14.492, 6.74, 24.642], [-12.585, 5.691, 21.788], [-16.285, 7.806, 23.138], [-16.333, 9.914, 24.597], [-14.405, 8.876, 21.75], [-18.128, 10.989, 23.103], [-18.169, 13.097, 24.566], [-16.239, 12.05, 21.738], [-12.613, 7.798, 23.258], [-12.638, 9.926, 24.702], [-10.756, 8.877, 21.87], [-14.447, 10.981, 23.232], [-14.477, 13.105, 24.675], [-12.58, 12.061, 21.824], [-8.931, 7.81, 23.308], [-8.915, 9.949, 24.727], [-7.135, 8.875, 21.797], [-10.772, 11.0, 23.301], [-10.772, 13.129, 24.726], [-8.956, 12.064, 21.813], [-12.614, 14.177, 23.271], [-12.628, 16.295, 24.72], [-10.78, 15.249, 21.84], [-5.265, 7.824, 23.208], [-5.22, 9.951, 24.637], [-3.468, 8.878, 21.692], [-7.104, 11.001, 23.246], [-7.069, 13.137, 24.677], [-5.314, 12.07, 21.765], [-8.936, 14.181, 23.271], [-8.903, 16.318, 24.703], [-7.134, 15.253, 21.785], [-1.584, 7.818, 23.091], [-1.551, 9.945, 24.528], [0.244, 8.872, 21.62], [-3.42, 11.004, 23.141], [-3.379, 13.135, 24.567], [-1.618, 12.051, 21.625], [-5.261, 14.197, 23.193], [-5.218, 16.334, 24.602], [-3.464, 15.24, 21.66], [0.113, 0.026, 18.389], [-2.633, 2.248, 18.38], [-5.404, 4.462, 18.405], [-9.1, -0.607, 18.397], [-8.158, 6.725, 18.414], [-11.87, 1.618, 18.412], [-15.556, -3.468, 18.389], [-14.624, 3.871, 18.401], [-18.29, -1.253, 18.379], [-21.04, 0.97, 18.379], [-2.186, 5.956, 17.783], [-4.944, 8.187, 17.796], [-5.864, 0.864, 17.804], [-11.388, 5.328, 17.808], [-8.63, 3.094, 17.817], [-12.314, -1.993, 17.807], [-17.827, 2.461, 17.773], [-15.074, 0.238, 17.795], [-18.744, -4.87, 17.776], [-21.496, -2.638, 17.771], [-22.811, 1.626, 16.43], [-1.655, 0.662, 16.429], [-4.42, 2.896, 16.439], [-8.096, -2.194, 16.454], [-7.176, 5.128, 16.46], [-10.869, 0.045, 16.45], [-16.387, 4.511, 16.437], [-13.624, 2.279, 16.452], [-17.299, -2.829, 16.419], [-20.05, -0.604, 16.418], [-21.047, -5.003, 16.206], [-1.738, 3.599, 16.206], [-4.499, 5.823, 16.227], [-8.178, 0.74, 16.233], [-5.419, -1.494, 16.23], [-10.937, 2.966, 16.241], [-14.619, -2.122, 16.222], [-13.7, 5.209, 16.231], [-17.374, 0.102, 16.208], [-20.132, 2.329, 16.206], [-3.059, 7.862, 14.895], [-3.978, 0.54, 14.901], [-6.739, 2.777, 14.908], [-10.412, -2.311, 14.912], [-9.49, 5.005, 14.92], [-13.172, -0.078, 14.906], [-18.69, 4.372, 14.883], [-15.927, 2.152, 14.899], [-19.608, -2.96, 14.878], [-22.369, -0.727, 14.883], [-21.905, 2.969, 14.247], [-0.754, 2.014, 14.249], [-3.519, 4.245, 14.258], [-7.193, -0.847, 14.273], [-6.276, 6.474, 14.274], [-9.949, 1.389, 14.276], [-13.623, -3.702, 14.264], [-12.701, 3.624, 14.278], [-16.378, -1.473, 14.25], [-19.141, 0.75, 14.244], [-1.594, 6.869, 11.298], [-2.514, -0.457, 11.298], [-5.272, 1.773, 11.298], [-10.789, 6.232, 11.298], [-8.031, 4.003, 11.298], [-11.709, -1.094, 11.298], [-17.226, 3.366, 11.298], [-14.468, 1.136, 11.298], [-18.146, -3.961, 11.298], [-20.904, -1.731, 11.298], [-21.385, -5.423, 10.664], [-2.075, 3.178, 10.664], [-4.833, 5.407, 10.664], [-8.511, 0.311, 10.664], [-7.592, 7.637, 10.664], [-11.27, 2.54, 10.664], [-14.948, -2.556, 10.664], [-14.028, 4.77, 10.664], [-17.707, -0.326, 10.664], [-20.465, 1.903, 10.664], [-2.612, 8.485, 9.338], [-3.531, 1.159, 9.338], [-6.29, 3.389, 9.338], [-9.968, -1.708, 9.338], [-9.048, 5.618, 9.338], [-12.727, 0.522, 9.338], [-16.405, -4.575, 9.338], [-15.485, 2.752, 9.338], [-19.163, -2.345, 9.338], [-21.922, -0.115, 9.338], [-2.539, 5.56, 9.118], [-5.298, 7.79, 9.118], [-6.217, 0.463, 9.118], [-11.734, 4.923, 9.118], [-8.976, 2.693, 9.118], [-12.654, -2.404, 9.118], [-18.171, 2.056, 9.118], [-15.413, -0.174, 9.118], [-19.091, -5.27, 9.118], [-21.849, -3.041, 9.118], [-22.386, 2.268, 7.77], [-1.237, 1.312, 7.77], [-3.996, 3.542, 7.77], [-7.674, -1.555, 7.77], [-6.754, 5.772, 7.77], [-10.432, 0.675, 7.77], [-15.95, 5.134, 7.77], [-13.191, 2.905, 7.77], [-16.869, -2.192, 7.77], [-19.628, 0.038, 7.77], [-3.56, 7.172, 7.162], [-4.479, -0.154, 7.162], [-7.238, 2.075, 7.162], [-10.916, -3.021, 7.162], [-9.996, 4.305, 7.162], [-13.675, -0.792, 7.162], [-19.192, 3.668, 7.162], [-16.433, 1.438, 7.162], [-20.111, -3.658, 7.162], [-22.87, -1.429, 7.162]]}}], "notes_on_the_results": {"notes": ["in the slab's own method the sheet's conduction edge lies at +0.07 eV from the Fermi level, so with 0.1 eV of smearing electrons enter that band and hold the Fermi level there; the electron barrier then mostly shows how far the two methods' edges differ"]}, "run_times": ["starting structure from the learned potential PET-MAD (177 atoms): 68 s on 16 vCPUs (Intel Xeon).", "r²SCAN+rVV10 relaxation in our DFT code (177 atoms): 2,454 s on 60 vCPUs (AMD EPYC).", "r²SCAN+rVV10 single point in our DFT code (177 atoms): 696 s on 60 vCPUs (AMD EPYC).", "r²SCAN+rVV10 single points on the whole and its two parts in our DFT code (177 atoms): 351 s on 60 vCPUs (AMD EPYC)."]}